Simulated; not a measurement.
{"formula": "Ba3H5Cl", "space_group": "Cmcm", "property": "band gap", "method": {"name": "HSE06, without phonons or spin–orbit coupling, but for the values that name the coupling", "program": "dft", "known_error": "In our tests on 150 semiconductors to which it gave 1 to 4 eV, HSE06 missed the measured gap by 0.3 eV on average, and was up to about 1 eV too narrow in ionic ones."}, "notes": ["Coordinates of k are in the reciprocal axes of the conventional cell."], "values": {"band_gap_eV": 3.38, "gap_type": "indirect", "valence_top_at": "zone-boundary point k = (0, 1, 0)", "conduction_bottom_at": "Γ", "least_direct_gap_eV": 3.49, "least_direct_gap_at": "Γ", "band_gap_with_spin_orbit_eV": 3.38}, "structure": {"cell": {"a": 4.307, "b": 14.401, "c": 12.18}, "sites": [["Ba", "4c", 0, 0.0841, 0.25], ["Ba", "8f", 0, 0.3765, 0.0477], ["H", "4a", 0, 0, 0], ["H", "8f", 0, 0.1926, 0.0677], ["H", "8f", 0, 0.458, 0.6406], ["Cl", "4c", 0, 0.8532, 0.25]], "relaxed_in": "r²SCAN", "starting_structure": "a calculated one from the Alexandria database"}, "ground_state": {"method": "r²SCAN", "program": "dft", "energy_above_hull_meV_per_atom": 30, "band_gap_eV": 2.88, "magnetic_order": "none"}, "notes_on_the_results": {"notes": ["Spin–orbit coupling doesn't change the gap in r²SCAN on this structure, and so is taken not to change HSE06's."]}, "run_times": {"this_property": ["HSE06 single point with band energies (18 atoms, 24 k-points, bands at 4 k-points): 17 s on 16 vCPUs (Intel Xeon).", "r²SCAN+SOC single point with band energies (18 atoms, 24 k-points, with a search for the band edges over many further k-points): 17 s on 16 vCPUs (Intel Xeon).", "Together these used 9.1 vCPU-minutes.", "Of these, the runs added for a study of the band edges with spin–orbit coupling (methods run: r²SCAN+SOC) used 4.5 vCPU-minutes.", "A calculation may also rest on runs that weren't added for it."]}}